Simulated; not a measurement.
{"formula": "Li2OsO5", "space_group": "Cc", "property": "relaxed structure and formation energy", "method": {"name": "r²SCAN", "program": "dft", "known_error": "On oxides and halides in our tests, it missed measured formation enthalpies by 0.07 eV per atom and volumes by 1% on average. Its competing phases and elements may have used any of our builds. Put on one zero, their energies agreed within 0.13 meV per atom in nine of ten, but about one magnetic run in fifty ended in another state."}, "notes": ["A learned potential took the relaxation's first steps, and DFT finished it. No distortion of lower symmetry was looked for, except any that an order of spins or orbitals brings, so the crystal may be unstable against one.", "The values with spin–orbit coupling rest on a further run, with no atom moved. All the others leave it out.", "The hull is built from a list of measured and predicted phases of these elements, in the same method. Most of those were relaxed by a learned potential and then loosely by DFT, which in a few left the potential's cell as it was.", "In our tests the cohesive energies of 22 transition metals missed by 0.4 eV per atom on average, and a compound carries its elements' errors in proportion.", "A label such as Li1 counts that element's sites, in the structure's order.", "The formation energy is relative to bcc Li, hcp Os and O₂ molecules.", "Our list of phases has no other structure of this formula, so none was compared.", "The gap in r²SCAN is typically 20 to 30% too narrow, by our tests."], "structure": {"cell": {"a": 10.043, "b": 5.123, "c": 8.073, "beta": 115.29}, "sites": [["Li", "4a", 0, 0.0598, 0], ["Li", "4a", 0.1662, 0.3577, 0.3954], ["Os", "4a", 0.3764, 0.0623, 0.1886], ["O", "4a", 0.048, 0.3486, 0.8792], ["O", "4a", 0.2037, 0.1046, 0.5906], ["O", "4a", 0.2963, 0.2932, 0.2843], ["O", "4a", 0.3827, 0.2228, 0.0039], ["O", "4a", 0.4669, 0.2429, 0.6956]], "relaxed_in": "r²SCAN", "before_relaxation": {"source": "a calculated one from the Alexandria database", "space_group": "Cc", "cell": {"a": 10.185, "b": 5.291, "c": 8.429, "beta": 115.52}, "sites": [["Li", "4a", 0, 0.0773, 0], ["Li", "4a", 0.162, 0.3458, 0.3885], ["Os", "4a", 0.3757, 0.0734, 0.1813], ["O", "4a", 0.0464, 0.3559, 0.8744], ["O", "4a", 0.2016, 0.0865, 0.5742], ["O", "4a", 0.2942, 0.2886, 0.2796], ["O", "4a", 0.3877, 0.2462, 0.011], ["O", "4a", 0.4636, 0.2268, 0.6813]]}}, "values": {"formation_energy_eV_per_atom": -1.472, "energy_above_hull_meV_per_atom": 25, "cohesive_energy_eV_per_atom": 4.66, "band_gap_eV": 1.83, "gap_is_direct": false, "least_direct_gap_eV": 1.94, "density_g_per_cm3": 5.02, "volume_Å3_per_atom": 11.74, "magnetic_order": "none", "formation_energy_with_spin_orbit_eV_per_atom": -1.471, "band_gap_with_spin_orbit_eV": 1.78, "least_direct_gap_with_spin_orbit_eV": 1.85, "dimensions_of_bonding": 3, "is_polar": true, "nearest_neighbours_Å": {"Os–O": 1.73, "Li–O": 1.89}, "neighbours": {"Li1": "5 O at 1.94 to 2.18 Å [distorted LiO₅ square pyramid]", "Li2": "4 O at 1.89 to 2.03 Å [LiO₄, with angles of 77 to 130°]", "Os": "5 O at 1.73 to 1.81 Å [OsO₅ square pyramid]", "O1, O2 and O5": "1 Os at 1.79 to 1.81 Å and 2 Li at 1.89 to 2.04 Å", "O3": "1 Os at 1.78 Å and 2 Li at 1.90 and 2.18 Å", "O4": "1 Os at 1.73 Å and 1 Li at 2.10 Å"}, "shortest_distances_of_other_pairs_Å": {"Li–Os": 2.86, "Li–Li": 3.05}, "lowest_mixture_of_other_formulas": [{"formula": "Li5OsO6", "space_group": "C2/m", "share_of_atoms": 0.6, "formation_energy_eV_per_atom": -1.854, "structure_is_from": "the Materials Project"}, {"formula": "OsO4", "space_group": "C2/c", "share_of_atoms": 0.375, "formation_energy_eV_per_atom": -1.023, "structure_is_from": "the Materials Project"}, {"formula": "O2", "space_group": "C2/m", "share_of_atoms": 0.025, "formation_energy_eV_per_atom": -0.028, "structure_is_from": "the Materials Project"}], "energy_above_that_mixture_meV_per_atom": 25}, "notes_on_the_results": {"notes": ["Through its 5 O, Li1 shares an edge with 1 Os, and corners with 4 Li (Li–O–Li 99 to 149°) and 3 Os. Through its 4 O, Li2 shares an edge with 1 Os, and corners with 4 Li (Li–O–Li 99 to 149°) and 2 Os. Through its 5 O, Os shares edges with 2 Li, and corners with 5 Li.", "No moments survive from a start with parallel spins.", "The band gap is indirect, from the zone-boundary point k = (1, 0, 0) to a point near k = (0.18, 0, −0.49). The least direct gap lies at a point near k = (0.68, 0.31, 0.21). Here k is in the reciprocal axes of the conventional cell."]}, "run_times": {"relaxation_and_ground_state": ["The learned potential PET-MAD, first guess at the structure, which DFT may not use (16 atoms): 17 s on 4 vCPUs (AMD EPYC).", "r²SCAN single point, 2 runs (16 atoms): 4 s (30 k-points) and 29 s (60 k-points, spin-polarised) on 4 vCPUs (Intel Xeon).", "r²SCAN single point (16 atoms, 240 k-points): 8 s on 16 vCPUs (AMD EPYC).", "r²SCAN relaxation (16 atoms, 60 k-points, 9 steps): 17 s on 4 vCPUs (Intel Xeon 6975P-C).", "r²SCAN single point with band energies, 3 runs (16 atoms, 60 k-points): from 9 s (bands at 25 k-points) to 46 s (bands at 105 k-points) on 4 vCPUs (Intel Xeon), summing to 66 s.", "r²SCAN+SOC single point with band energies (16 atoms, 30 k-points, bands at 13 k-points): 48 s on 4 vCPUs (Intel Xeon Platinum 8259CL).", "Together these used 14 vCPU-minutes."]}}